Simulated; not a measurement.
{"formula": "HfO2", "space_group": "P4_2/nmc", "property": "a dopant's or impurity's charge states, levels and formation energy", "of": {"defect": "F on O's site"}, "series": ["Guests on O's site in HfO2 (P4_2/nmc)", "F on O's site in different crystals"], "results": {"r²SCAN": {"method": {"name": "r²SCAN supercell at one k-point, searched from several starting structures in PBEsol, corrected for its size, and set against HSE06's band edges", "program": "VASP 6.6.1 for the supercells and the alignment of the band edges, and our DFT code for the host's permittivities, gap in HSE06 and competing phases, with our own scripts for the search, the relaxations and the size correction", "known_error": "As it's run here, 16 levels of single donors were 0.12 eV from measured ones on average, or 39% of their mean depth. It gave no value for 4 more, which may be the harder ones. The tests of the method as it's run here weren't blind: the calculation, and our rules for which values count, were refined after results on those cases had been seen, though nothing was fitted to them. With earlier builds and no larger supercell, a blind test missed our pass mark on 20 donors, whose depths were 0.15 eV from measured ones on average (75% of the mean depth). Formation energies were checked only for 8 interstitial 3d metals in Si, and were 0.43 eV (16%) from measured ones on average, and mostly too low.", "formation_energies": "They are VASP's, and aren't shifted to our DFT code's, since no repeat in that code gave one. Only one of the host's elements is set by our DFT code's formation energy of the host. VASP's PAW files here are lighter, and on 247 binary compounds such files' formation energies differed from our DFT code's by 2% on average, but by up to 0.6 eV an ion in oxides."}, "values": {"stable_charges": null, "transition_levels": null, "formation_energy_with_fermi_level_at_valence_band_top_eV": null, "formation_energy_with_fermi_level_in_mid_gap_eV": null}}, "HSE06": {"method": {"name": "HSE06 supercell at one k-point, with the atoms relaxed from where r²SCAN left them after a search in PBEsol, and corrected for its size", "program": "Our DFT code, after the semilocal runs in VASP 6.6.1, with our own scripts for the search, the relaxations and the size correction", "known_error": "As it's run here, 19 levels of single donors were 0.10 eV from measured ones on average, or 32% of their mean depth. It gave no value for 1 more, which may be the harder ones. The tests of the method as it's run here weren't blind: the calculation, and our rules for which values count, were refined after results on those cases had been seen, though nothing was fitted to them. With an earlier build of VASP, no larger supercell and the atoms held, a blind test missed our pass mark on 20 donors, whose depths were 0.13 eV from measured ones on average (59% of the mean depth)."}, "values": {"stable_charges": null, "transition_levels": null}}, "DD-RSH-CAM": {"method": {"name": "DD-RSH-CAM supercell at one k-point, with the atoms relaxed from where r²SCAN left them after a search in PBEsol, and corrected for its size", "program": "Our DFT code, after the semilocal runs in VASP 6.6.1, with our own scripts for the search, the relaxations and the size correction", "known_error": "As it's run here, 20 levels of single donors were 0.15 eV from measured ones on average, or 50% of their mean depth, and mostly too deep. The tests of the method as it's run here weren't blind: the calculation, and our rules for which values count, were refined after results on those cases had been seen, though nothing was fitted to them. With an earlier build of VASP, no larger supercell and the atoms held, a blind test missed our pass mark on 17 donors, whose depths were 0.19 eV from measured ones on average (79% of the mean depth)."}, "values": {"stable_charges": null, "transition_levels": null}}}, "agreement": "No functional gave this defect settled charges or levels, so there are none to compare.", "explaining_quantities": {"about": "These are for the first supercell, and the charges that came out stable, except those whose energy is only an estimate. Each functional relaxes from the last one's structure, and stops once it's predicted to gain under 8 meV more (16 in r²SCAN, after its first step), so distances may be a few hundredths of an Å off its own minimum, or still the last one's. One k-point can split bonds that should be equal, by as much as 6% for a soft centre in a narrow gap, and so a splitting of that size doesn't show a real distortion. A guest's move off its site may be false too. Orbitals are Kohn–Sham ones at the supercell's one k-point, which misses the band edges, and count from that functional's own valence-band top with no correction for the cell's charge, so they aren't transition levels. The nearest atoms needn't all be bonded.", "host_band_edges_on_r²SCAN's_structure_with_the_mean_potentials_aligned": {"r²SCAN": {"valence_band_top_eV": 0.0, "conduction_band_bottom_eV": 5.25}, "HSE06": {"valence_band_top_eV": -0.68, "conduction_band_bottom_eV": 5.68}}, "r²SCAN": {"moments_and_shares": "within VASP's atomic spheres", "nearest_atoms_of_the_replaced_atom_Å": {"Hf": [2.05, 2.05, 2.39, 2.39]}, "by_charge": {"+1": {"is_settled": false, "no_atom_moved_in_this_functional": true, "nearest_atoms_Å": {"Hf": [2.14, 2.14, 2.59, 2.6], "O": [2.48, 2.53, 2.53, 2.54, 2.54, 2.66]}, "guest_off_its_site_Å": 0.16, "largest_move_of_a_host_atom_Å": 0.16, "the_cell's_moment_μB": 0, "highest_filled_orbital": {"eV": -0.08, "percent_on_the_guest": 0}, "lowest_empty_orbital": {"eV": 5.4, "percent_on_the_guest": 0}}, "-3": {"is_settled": false, "nearest_atoms_Å": {"Hf": [2.16, 2.17, 2.6, 2.62], "O": [2.3, 2.35, 2.36, 2.46, 2.52, 2.52, 2.65]}, "guest_off_its_site_Å": 1.62, "largest_move_of_a_host_atom_Å": 0.6, "the_cell's_moment_μB": 0, "highest_filled_orbital": {"eV": 3.68, "percent_on_the_guest": 1}, "lowest_empty_orbital": {"eV": 4.9, "percent_on_the_guest": 0}}}}, "HSE06": {"moments_and_shares": "Hirshfeld's and Voronoi's, in our DFT code", "nearest_atoms_of_the_replaced_atom_Å": {"Hf": [2.06, 2.06, 2.38, 2.38]}, "by_charge": {"+1": {"is_settled": false, "nearest_atoms_Å": {"Hf": [2.14, 2.15, 2.58, 2.59], "O": [2.48, 2.52, 2.52, 2.53, 2.53, 2.66]}, "guest_off_its_site_Å": 0.15, "largest_move_of_a_host_atom_Å": 0.16, "the_cell's_moment_μB": 0, "highest_filled_orbital": {"eV": -0.02, "percent_on_the_guest": 0}, "lowest_empty_orbital": {"eV": 6.59, "percent_on_the_guest": 1}}, "-3": {"is_settled": false, "nearest_atoms_Å": {"Hf": [2.16, 2.18, 2.59, 2.61], "O": [2.3, 2.34, 2.36, 2.45, 2.51, 2.53, 2.64]}, "guest_off_its_site_Å": 1.64, "largest_move_of_a_host_atom_Å": 0.59, "the_cell's_moment_μB": 0, "highest_filled_orbital": {"eV": 4.23, "percent_on_the_guest": 2}, "lowest_empty_orbital": {"eV": 5.94, "percent_on_the_guest": 1}}}}, "DD-RSH-CAM": {"moments_and_shares": "Hirshfeld's and Voronoi's, in our DFT code", "nearest_atoms_of_the_replaced_atom_Å": {"Hf": [2.06, 2.06, 2.38, 2.38]}, "by_charge": {"+1": {"is_settled": false, "nearest_atoms_Å": {"Hf": [2.14, 2.14, 2.58, 2.59], "O": [2.47, 2.53, 2.53, 2.53, 2.53, 2.66]}, "guest_off_its_site_Å": 0.16, "largest_move_of_a_host_atom_Å": 0.15, "the_cell's_moment_μB": 0, "highest_filled_orbital": {"eV": -0.02, "percent_on_the_guest": 0}, "lowest_empty_orbital": {"eV": 7.62, "percent_on_the_guest": 1}}, "-3": {"is_settled": false, "nearest_atoms_Å": {"Hf": [2.15, 2.18, 2.6, 2.62], "O": [2.3, 2.34, 2.36, 2.46, 2.52, 2.52, 2.65]}, "guest_off_its_site_Å": 1.63, "largest_move_of_a_host_atom_Å": 0.58, "the_cell's_moment_μB": 0, "highest_filled_orbital": {"eV": 4.66, "percent_on_the_guest": 2}, "lowest_empty_orbital": {"eV": 6.93, "percent_on_the_guest": 1}}}}}, "structure": {"host": {"relaxed_in": "r²SCAN", "relaxed_by": "our DFT code", "origin_choice": 2, "cell": {"a": 3.576, "c": 5.202}, "sites": [["Hf", "2a", 0.75, 0.25, 0.75], ["O", "4d", 0.25, 0.25, 0.0538]], "starting_structure": "a calculated one from the Materials Project"}, "defect_in_r²SCAN": {"supercell_vectors_Å": [[3.576, 7.153, -5.202], [3.576, 7.153, 5.202], [7.153, -3.576, -5.202]], "the_16_nearest_atoms_from_the_guest_by_charge_Å": {"+1, not settled": [["Hf", -0.01, -1.93, 0.92], ["Hf", 0.03, 1.93, 0.92], ["O", 0.01, 0.0, 2.48], ["O", -1.68, -1.76, -0.72], ["O", -1.69, 1.75, -0.73], ["O", 1.69, 1.76, -0.72], ["O", 1.7, -1.74, -0.73], ["Hf", -1.85, -0.01, -1.81], ["Hf", 1.87, 0.01, -1.81], ["O", 0.01, 0.0, -2.66], ["O", -1.78, 1.79, 1.88], ["O", 1.8, -1.79, 1.88], ["O", -1.81, -1.8, 1.89], ["O", 1.83, 1.8, 1.89], ["O", -3.55, -0.01, -0.22], ["O", 3.57, 0.02, -0.22]], "-3, not settled": [["Hf", 1.61, 1.43, 0.12], ["Hf", 1.38, -1.67, 0.08], ["O", 1.44, -0.1, 1.79], ["O", -0.38, -1.84, -1.41], ["O", -0.29, 2.14, 0.97], ["O", -0.71, 1.66, -1.67], ["O", -2.4, -0.2, -0.75], ["O", -0.36, -2.12, 1.32], ["Hf", -0.28, -0.13, -2.58], ["Hf", -2.03, 1.65, 0.09], ["O", -1.97, -0.16, 1.76], ["Hf", -2.18, -1.95, 0.22], ["Hf", -0.28, -0.35, 2.92], ["O", 1.36, 3.33, -0.87], ["O", 1.56, -0.27, -3.45], ["Hf", 3.15, -0.2, -2.16]]}}}, "notes": {"on all the methods": ["Charges from +1 to −3 were calculated, in a supercell of 60 atoms whose images lie 9.5 Å apart. There, at one mean-value k-point, away from Γ, VASP relaxed 29 defect structures with PBEsol, and then, with r²SCAN, the best at each charge that the defect held. A relaxation stops, often at its first step in the second functional, once it is predicted to gain under 4 meV more in the first or 8 meV in the second (16 after its first step), and that gain is counted. One that runs out of steps may have up to 50 meV left. The size correction (after Kumagai and Oba) uses a static permittivity of 17 to 175 by axis.", "Only the nearest neighbours are listed, so longer bonds may be left out.", "Every value leaves out spin–orbit coupling, which in r²SCAN hardly changes the host's gap.", "The host was relaxed with its symmetry kept. On a coarser k-mesh that both codes took, VASP's gap with the supercell's PAW files differs from our DFT code's in HSE06 by −0.059 eV (−0.9%), and in DD-RSH-CAM by −0.156 eV (−2.1%). The conduction-band bottom is set by our DFT code's gap, so depths below it from VASP's cells would change by as much against VASP's own.", "DD-RSH-CAM's share of exact exchange comes from the electronic permittivity in r²SCAN, and wasn't made self-consistent. Fitted to the screening in the random-phase approximation on r²SCAN's bands, its inverse range is 1.53 Å⁻¹.", "The search can miss a lower structure. In the quickest 59 settled defects of a random sample, twelve further random starting structures at each charge that they held lowered the least energy at some Fermi level by over 0.1 eV in 8, in r²SCAN's first supercell, and by up to 1.3 eV (26% of that gap). This record's search had no such random structures.", "To scale any error here, 0.1 eV is 1.6% of this crystal's gap in HSE06. The tests and other runs of ours that the methods' notes cite mostly used earlier builds of the programs."], "on r²SCAN": ["The band edges are HSE06's, by our DFT code, 6.4 eV apart, with the top placed by VASP. Aligned by the mean electrostatic potential, HSE06's valence-band top lies 0.68 eV below r²SCAN's, and its conduction-band bottom 0.43 eV above r²SCAN's, whose gap is 5.25 eV with the supercell's settings. Unless it is said below, a deep level stays put while those edges move, so its depth changes by that edge's shift.", "The defect's levels aren't settled, since at a charge of −1, −2 and −3 a rearrangement reached the far half of the cell. Started from the same rearrangement, the perfect supercell gains nothing that matters in PBEsol, so the rearrangement is the defect's own, and reaches too far for this cell.", "The study goes on without counting those runs of the defect, so none of the numbers below is settled. That leaves no calculated state at a charge of −2, though one there may be stable. It may lie far lower, so any formation energy below may be far too high, and any charge beyond those that were calculated is a guess. As the Fermi level rises through the gap, the defect's charge goes from +1 to −3. (+1/−3) isn't settled: at a charge of −2, a state that holds its hole may be missing. Whatever that state's energy, the charges −1 and −3 cross 5.32 eV above the valence-band top and 1.04 eV below the conduction-band bottom. The charge of +1 may not be stable at all, since the state at a charge of −2 may lie lower.", "At a charge of +1, it has 4 Hf at 2.14 to 2.60 Å and 5 O at 2.48 to 2.54 Å, where O had 4 Hf at 2.06 to 2.39 Å and 5 O at 2.59 Å. At a charge of −3, it has 4 Hf at 2.16 to 2.62 Å and 6 O at 2.30 to 2.52 Å, where O had 4 Hf at 2.06 to 2.39 Å and 1 O at 2.59 Å (of which 1 Hf is now 3.82 Å away), and lies 1.6 Å off the site.", "Formation energy, not settled: −1.44 eV with the Fermi level in mid-gap (−4.63 eV at the valence-band top and −1.96 eV at the conduction-band bottom), under the conditions of growth that favour the defect most, with chemical potentials, counted from the elements at 0 K, of −5.07 eV for F and −5.59 eV for O, in equilibrium with solid Hf₃O (structure by analogy) and solid HfF₄ from the Materials Project. Where the energy is below zero, the defect would form until it had moved the Fermi level.", "At a charge of 0 the defect can capture a hole from the valence-band top, which frees 5.92 eV. Its luminescence isn't settled, since its levels aren't, so these numbers are only for information. The atoms then move, by 3.6 amu^½ Å in mass-weighted distance, and give 1.01 eV to phonons, so the emission peaks at 4.91 eV. Of that relaxation, 0.32 eV is the correction for the cell's size, mostly for the ions' polarisation beyond it. The motion and its forces are only those within the cell. By the forces that set off that motion, the phonons' mean energy is 57 meV, and so the Huang–Rhys factor is 18. That makes the band 0.56 eV wide at half its height in the cold, and 0.63 eV at 300 K. The two states' parabolas cross 6.0 eV up, which is the classical barrier to capture without light. Any error in HSE06's gap passes into these energies. This capture is at the level (+1/0), 5.92 eV above the valence-band top and 0.45 eV below the conduction-band bottom. That isn't among the levels above, since the state at a charge of 0 misses being stable by 0.48 eV where it comes nearest. In that state the electron traps itself. 41% of its orbital is on one Hf, with 15% in all on two more Hf nearby. The first Hf's 7 bonds to O, of 2.01 to 2.48 Å, change by between −0.12 and +0.26 Å, and its bond to F, of 2.14 Å, lengthens by 0.03 Å.", "At a charge of −1, −2 and −3 at least one starting structure didn't settle, or moved atoms too far out for this cell, and is left out. The search stops at a charge of −3, though the defect may have room for more electrons. So a level may be missing, and the formation energy too high where the Fermi level is high. Runs beyond it were made, but some didn't settle or moved atoms too far out for this cell.", "These further numbers aren't settled. States at a charge of −1, −2 and −3 aren't counted, since a rearrangement reached the far half of the cell. If they are counted, then by r²SCAN's own states, at +1, 0, −1, −2 and −3, without the trapped one, the metastable (−2/−3) lies 2.12 eV below the conduction-band bottom, (+1/−3) lies 1.16 eV below the conduction-band bottom, the uncounted state at a charge of −1 misses being stable by 0.46 eV and the uncounted state at a charge of −2 misses being stable by 0.96 eV.", "The chemical potentials rest on energies at 0 K in r²SCAN, by our DFT code, of the elements, the host and any competing phases, each relaxed within its symmetry and searched for lower magnetic states in small cells. Those phases were picked from lists of known and predicted crystals by earlier calculations and learned potentials' estimates, so one may have been missed. Unmeasured cells that seem to be only the host with a little of the guest weren't counted.", "The potentials depend on a compound of which our lists have no measured structure. If it isn't really so stable, the defect would usually cost less."], "on HSE06": ["The defect's levels aren't settled, since at a charge of −1, −2 and −3 a rearrangement reached the far half of the cell. Started from the same rearrangement, the perfect supercell gains nothing that matters in PBEsol, so the rearrangement is the defect's own, and reaches too far for this cell. The study goes on without counting those runs of the defect, so none of the numbers below is settled. That leaves no calculated state at a charge of −2, though one there may be stable. It may lie far lower, so any formation energy below may be far too high, and any charge beyond those that were calculated is a guess.", "Our DFT code then relaxed the perfect cell and eight of the defect's structures in HSE06, on the same lattice. The perfect cell's atoms moved by up to 0.02 Å, which gained 0.04 eV, and the defect's structures were given the same moves beforehand. The valence-band top and the gap of 6.33 eV are HSE06's by our DFT code for the crystal's own cell, whose atoms were relaxed likewise, but on a k-mesh and with its symmetry kept. That narrowed the gap by 0.03 eV.", "At each structure's end our DFT code searched for a lower electronic state, with the net spin free. The atoms were held in that search, so it can miss a state that is lower only once they have moved. For the states that count it found none more than 0.03 eV lower.", "As the Fermi level rises through the gap, the defect's charge goes from +1 to −3. (+1/−3) isn't settled: at a charge of −2, a state that holds its hole may be missing. Whatever that state's energy, the charges −1 and −3 cross 5.37 eV above the valence-band top and 0.96 eV below the conduction-band bottom. The charge of +1 may not be stable at all, since the state at a charge of −2 may lie lower.", "Counting from the valence-band top, the study from r²SCAN's energies, in HSE06's gap of 6.37 eV on r²SCAN's structure, has (+1/−3) unsettled at 5.44 eV.", "At a charge of +1, it has 4 Hf at 2.14 to 2.59 Å and 5 O at 2.48 to 2.53 Å, where O had 4 Hf at 2.07 to 2.37 Å and 5 O at 2.59 Å. At a charge of −3, it has 4 Hf at 2.16 to 2.61 Å and 6 O at 2.30 to 2.53 Å, where O had 4 Hf at 2.07 to 2.37 Å and 1 O at 2.58 Å (of which 1 Hf is now 3.83 Å away), and lies 1.6 Å off the site.", "The defect's own relaxation in HSE06 gained 0.01 eV at +1, 0.02 eV at 0, 0.03 eV at −1 and 0.03 eV at −3.", "At a charge of −1, −2 and −3 at least one starting structure didn't settle, or moved atoms too far out for this cell, and is left out. The search stops at a charge of −3, though the defect may have room for more electrons. So a level may be missing where the Fermi level is high. Runs beyond it were made, but some didn't settle or moved atoms too far out for this cell.", "These further numbers aren't settled. States at a charge of −1, −2 and −3 aren't counted, since a rearrangement reached the far half of the cell before the hybrid's own relaxation. If they are counted, then by HSE06's own states, at +1, 0, −1, −2 and −3, the metastable (−2/−3) lies 2.06 eV below the conduction-band bottom, (+1/−3) lies 1.03 eV below the conduction-band bottom, the uncounted state at a charge of −1 misses being stable by 0.52 eV and the uncounted state at a charge of −2 misses being stable by 1.03 eV."], "on DD-RSH-CAM": ["The defect's levels aren't settled, since at a charge of −1, −2 and −3 a rearrangement reached the far half of the cell. Started from the same rearrangement, the perfect supercell gains nothing that matters in PBEsol, so the rearrangement is the defect's own, and reaches too far for this cell. The study goes on without counting those runs of the defect, so none of the numbers below is settled. That leaves no calculated state at a charge of −2, though one there may be stable. It may lie far lower, so any formation energy below may be far too high, and any charge beyond those that were calculated is a guess.", "Our DFT code then relaxed the perfect cell and eight of the defect's structures in DD-RSH-CAM, on the same lattice. The perfect cell's atoms moved by up to 0.02 Å, which gained 0.02 eV, and the defect's structures were given the same moves beforehand. The valence-band top and the gap of 7.35 eV are DD-RSH-CAM's by our DFT code for the crystal's own cell, whose atoms were relaxed likewise, but on a k-mesh and with its symmetry kept. That narrowed the gap by 0.01 eV. DD-RSH-CAM's share of exact exchange falls from 100% at short range to 21% at long range, which is the inverse of the crystal's electronic permittivity, and is half way between at 0.3 Å. Where a band edge is made of d levels whose shell isn't full, DD-RSH-CAM's gap can be far too wide: by 1 to 3 eV in the monoxides from MnO to NiO (Liu et al., 2020, J. Phys.: Condens. Matter 32, 015502). In our tests it is 0.7 eV too wide in TiO₂, whose shell is empty, and in LiCoO₂, whose cobalt has no moment, it is 6.5 eV where HSE06 gives 4.2.", "At each structure's end our DFT code searched for a lower electronic state, with the net spin free. The atoms were held in that search, so it can miss a state that is lower only once they have moved. For the states that count it found none more than 0.03 eV lower.", "As the Fermi level rises through the gap, the defect's charge goes from +1 to −3. (+1/−3) isn't settled: at a charge of −2, a state that holds its hole may be missing. Whatever that state's energy, the charges −1 and −3 cross 6.04 eV above the valence-band top and 1.31 eV below the conduction-band bottom. The charge of +1 may not be stable at all, since the state at a charge of −2 may lie lower.", "Counting from the valence-band top, the study from r²SCAN's energies, in HSE06's gap of 6.4 eV, has (+1/−3) unsettled at 5.44 eV.", "At a charge of +1, it has 4 Hf at 2.14 to 2.59 Å and 5 O at 2.47 to 2.53 Å, where O had 4 Hf at 2.07 to 2.38 Å and 5 O at 2.59 Å. At a charge of −3, it has 4 Hf at 2.15 to 2.62 Å and 6 O at 2.30 to 2.52 Å, where O had 4 Hf at 2.07 to 2.38 Å and 1 O at 2.58 Å (of which 1 Hf is now 3.82 Å away), and lies 1.6 Å off the site.", "The defect's own relaxation in DD-RSH-CAM gained 0.01 eV at +1, 0.02 eV at 0, 0.03 eV at −1 and 0.04 eV at −3.", "At a charge of −1, −2 and −3 at least one starting structure didn't settle, or moved atoms too far out for this cell, and is left out. The search stops at a charge of −3, though the defect may have room for more electrons. So a level may be missing where the Fermi level is high. Runs beyond it were made, but some didn't settle or moved atoms too far out for this cell.", "These further numbers aren't settled. States at a charge of −1, −2 and −3 aren't counted, since a rearrangement reached the far half of the cell before the hybrid's own relaxation. If they are counted, then by DD-RSH-CAM's own states, at +1, 0, −1, −2 and −3, the metastable (−2/−3) lies 2.42 eV below the conduction-band bottom, (+1/−3) lies 1.35 eV below the conduction-band bottom, the uncounted state at a charge of −1 misses being stable by 0.51 eV and the uncounted state at a charge of −2 misses being stable by 1.07 eV."]}, "run_times": ["HSE06 single point, with a search for lower states, in our DFT code (60 atoms): 285 s on 8 vCPUs (AMD EPYC).", "HSE06 relaxation, with a search for lower states, in our DFT code, 9 runs (60 atoms): 189 to 1,405 s each on 8 vCPUs (AMD EPYC, Intel Xeon).", "HSE06 band edges of the host in our DFT code (6 atoms): 10 s on 16 vCPUs (AMD EPYC).", "HSE06 relaxation of the host's own cell in our DFT code (6 atoms): 26 s on 8 vCPUs (Intel Xeon).", "HSE06 band edges of the host in our DFT code (6 atoms): 33 s on 8 vCPUs (Intel Xeon).", "DD-RSH-CAM single point, with a search for lower states, in our DFT code (60 atoms): 470 s on 8 vCPUs (AMD EPYC).", "DD-RSH-CAM relaxation, with a search for lower states, in our DFT code, 9 runs (60 atoms): 292 to 2,235 s each on 8 vCPUs (AMD EPYC, Intel Xeon).", "DD-RSH-CAM band edges of the host in our DFT code (6 atoms): 11 s on 16 vCPUs (AMD EPYC).", "DD-RSH-CAM relaxation of the host's own cell in our DFT code (6 atoms): 35 s on 8 vCPUs (AMD EPYC).", "DD-RSH-CAM band edges of the host in our DFT code (6 atoms): 24 s on 8 vCPUs (AMD EPYC)."]}